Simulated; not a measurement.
{"formula": "MnFe2SnC", "space_group": "C2/m", "property": "Mössbauer parameters", "of": {"nucleus": "119Sn"}, "method": {"name": "r²SCAN", "program": "dft", "known_error": "In our tests its isomer shifts missed 27 measured ones by 0.12 mm/s on average, and its splittings were typically a quarter off, and too large for tin(II)."}, "notes": ["The parameters are for atoms at rest. Velocities are for the γ ray of 23.87 keV. The splitting has the sign of eQVzz, for the excited level's tabulated quadrupole moment Q of −132 mb (Stone, IAEA, INDC(NDS)-0833, 2021).", "The hyperfine field rests on the calculated magnetic order, leaves out its orbital and dipolar parts, and isn't given as a value. At Sb in Pd₂MnSb it was 15% too large (Phys. Rev. C 13, OSTI 7362589).", "The isomer shift is against CaSnO₃ or SnO₂, from the density at the nucleus by a straight line that is fitted to the measured shifts of 27 sites. How well it ranks similar crystals hasn't been tested.", "Spin–orbit coupling is left out, which can move the gradients at and beside Sn. In our tests it moved some heavy elements' by next to nothing, and Bi's in Bi₂Se₃ by over half.", "The gradients are those of the magnetic state, whose order, uneven filling of the orbitals or slight distortion can give a site a gradient or an asymmetry that the structure's symmetry forbids.", "The remaining notes are on the crystal's structure and ground state.", "r²SCAN puts the magnetic metals Cr, Fe and Co too low in energy beside many of their compounds, so one that has been made can seem unstable, most of all where that element is among its competing phases. r²SCAN puts grey tin, the reference for Sn, about 0.1 eV per atom too far below white tin, the metal (against the real difference in Mehl et al., arXiv:2010.07168). So a metal's formation energy can be about 0.1 eV too high for each Sn atom, as our fit to measured intermetallics also finds, with a wide scatter. That changes its energy above the hull only where elemental Sn is a competing phase.", "r²SCAN can give a metal moments that are too large, or that the real one lacks, and can choose the wrong order."], "values": {"sites": {"Sn": {"isomer_shift_mm_per_s": 1.61, "quadrupole_splitting_mm_per_s": -0.54, "Vzz_1e21_V_per_m2": 6.29, "asymmetry": 0.52, "Vzz_axis": "at 70° to its shortest bond (to Fe)", "contact_hyperfine_field_T": null}}}, "structure": {"cell": {"a": 5.652, "b": 5.543, "c": 4.038, "beta": 93.14}, "sites": [["Mn", "2a", 0, 0, 0], ["Fe", "4f", 0.25, 0.25, 0.5], ["Sn", "2b", 0, 0.5, 0], ["C", "2c", 0, 0, 0.5]], "relaxed_in": "r²SCAN", "starting_structure": "a calculated one from the Alexandria database"}, "ground_state": {"method": "r²SCAN", "program": "dft", "energy_above_hull_meV_per_atom": 90, "magnetic_order": "antiferromagnetic"}, "notes_on_the_results": {"notes": ["At Sn the calculation gives a contact hyperfine field of size 20.8 T.", "By Löwdin's projections, Sn's valence shell holds 1.49 s and 3.22 p electrons, of which the p orbital along the axis of Vzz holds 1.05 electrons, and the two across it 1.09 each on average. These counts move charge from anions to cations, so they compare only between sites with like neighbours, and to about 0.03 electron. In our tests an imbalance of under 0.2 electron followed the gradient poorly. In a few test crystals an s electron was worth about +3.6 mm/s of shift, and a p electron −0.4.", "The remaining notes are on the crystal's structure and ground state.", "The crystal's relaxation began in space group P4/mmm with 5 atoms in the primitive cell, and didn't keep that symmetry."]}, "run_times": {"this_property": ["r²SCAN single point with electric field gradients, 2 runs (10 atoms, spin-polarised): 1.9 min (1,584 k-points) and 3.5 min (3,150 k-points) on 16 vCPUs (AMD EPYC).", "r²SCAN single point (10 atoms, 9×9×9 k-mesh, spin-polarised): 63 s on 16 vCPUs (AMD EPYC).", "Together these used 1.7 vCPU-hours."]}}